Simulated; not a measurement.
{"series": "Guests making the same hops into vacancies of amorphous TaB₂, in which only the guest changes", "guest": "Ru", "host": "amorphous TaB₂", "what": "One Ru atom on a site of Ta, hopping into a vacancy of that site's element beside it. A real glass needn't diffuse by vacancies, which can close up, above all when it's warm.", "method": "Plane-wave PAW DFT in our DFT code, in neutral cells at the host's own lattice, with a Gaussian smearing of 0.1 eV and no vibrational terms. r²SCAN relaxed the atoms to about 0.025 eV/Å, and ran climbing-image elastic bands to 0.06, at the one k-point (¼, ¼, ¼) and without the program's default test that a top has only one unstable direction. Its energies are single points with a search for lower electronic states, on a shifted 2×2×2 mesh, with a smooth cutoff centred on 510 eV, and are extrapolated to no smearing. PBEsol and RPBE have the same structures, scaled to the host's volume in that functional, with no relaxation or search of their own, so a very low barrier can come out negative. They start from r²SCAN's state, or for a foreign guest from V to Ni afresh, with a moment on it.", "search": "The learned potential PET-MAD-S 1.6 tried 24 random vacancies, each with up to three of its nearest like atoms. 24 stayed open at both ends of a hop with a barrier, and each took its easiest such hop. r²SCAN ran 12 of them for the host's own atom, and these are among those that it confirmed. So they aren't a fair sample of all its sites, and probably favour that atom over a guest. A guest starts from that atom's band. The potential also relaxed three bowed paths for it, and r²SCAN ran the lowest that went another way, if that was about as low. Other neighbours' hops, and the vacancy's way back round the guest, weren't tried.", "definitions": "The substitution energy is that of exchanging a host atom for the guest, with both elements as reservoirs. It and the binding count from any lower state to which the host relaxed once its atom was put back (host_settled_by_eV). A vacancy's formation energy is against its own element too. The binding is positive where the guest makes the vacancy cheaper to form. The barrier is the path's top over its start. The activation over the host's own atom is the guest's barrier, less that atom's on the same hop and less the binding. An element's reference is its crystal, relaxed in each functional: hexagonal close-packed Ru; body-centred cubic Ta. A rate is (kT/h) exp(−barrier/kT), with that prefactor assumed, for a guest that is already at the start. It ignores the hop back, and so is no rate of diffusion. Neighbours lie within 0.45 Å of the sum of the two covalent radii. Charges and volumes are Bader's, and are null where the program warned of unstable basins at or beside the guest, and for Be, whose charges proved erratic. Moments are Hirshfeld's, and in a host that is otherwise no magnet a small one on the cell alone may be an artefact. atoms_near lists those within 3.6 Å of the guest, by their x, y and z from it in Å. band is at the one k-point, and gives each image's distance of the guest from its start in Å, and its energy in eV. Of the other bands, an unfinished one was usually stopped as too high, so its top is no saddle, and one to no well ends under 0.05 eV below its top. band's_warnings are the program's own codes. estimated_change_at_a_relaxed_volume_eV comes from the pressures and the bulk modulus, and isn't included in any value.", "lab_check": "This sort of host hasn't been checked. In metallic glasses, changes between guests in the main method's mean activation over the host's own atom missed those in measured activation energies of diffusion by 105% of their size.", "known_errors": "Sites differ, and one guest's barriers in one host scatter by a median 60% of their mean. A missed path leaves a barrier too high. Twice as many bowed paths from another seed moved 48 barriers by a mean of 0.000 eV (0.0% of their mean size). Going from the one k-point to the mesh moved 1309 barriers of voids and vacancies by a mean of 0.05 eV (5% of their mean size), and a 3×3×3 mesh then moved 16 voids' barriers by a mean of 0.02 eV (1% of their mean size). VASP's r²SCAN, on the same structures, differed from 23 barriers by a mean of 0.005 eV (0.5% of their mean size). The test of a top's order left 13 voids' barriers unchanged, 12 of them in metallic glasses. Three more, in trial cells of nitrides, gave no comparison, as the repeat found a lower start. No larger cell was tried.", "the_host": {"cells": "3 periodic cells with no surface, chosen from four or five for a low energy and no strong Bragg peak, though so small a cell can be partly ordered or demixed. Learned potentials quenched them from the melt (NEP89, under 1 GPa, at about 40 K/ps). The learned PET-MAD-S 1.6 annealed each briefly and kept whichever of 520 or more local disturbances, swaps of unlike atoms among them, lowered it, and r²SCAN relaxed it to about zero stress. Such a glass can still settle further, and a deposited film can be more porous, less pure or crystalline.", "atoms_in_a_cell": {"B": 80, "Ta": 40}, "in_r²SCAN_without_spin": {"density_g_cm3": 11.28, "one_cell's_rough_bulk_modulus_GPa": 250, "states_at_the_Fermi_level_per_eV_and_atom": 0.24, "mean_Bader_charges_e": {"B": -0.72, "Ta": 1.44}}}, "over_the_hops": {"on_Ta_sites": {"substitution_energy_eV": {"count": 4, "mean": {"PBEsol": 1.37, "RPBE": 1.22}, "r²SCAN's_range": [1.81], "r²SCAN's_standard_error": 0.27, "methods'_agreement_beyond_0.05_eV": {"on_each_member's_sign": {"agree": 4, "disagree": 0}, "on_each_pair's_order": {"agree": 6, "disagree": 0}}}, "binding_to_the_vacancy_eV": {"count": 4, "mean": {"r²SCAN": 0.0, "PBEsol": -0.01, "RPBE": -0.02}, "r²SCAN's_range": [-0.41, 0.31], "r²SCAN's_standard_error": 0.17, "methods'_agreement_beyond_0.05_eV": {"on_each_member's_sign": {"agree": 4, "disagree": 0}, "on_each_pair's_order": {"agree": 5, "disagree": 0, "too_close_to_tell": 1}}}, "barrier_eV": {"count": 4, "mean": {"r²SCAN": 1.06, "PBEsol": 1.11, "RPBE": 0.99}, "r²SCAN's_range": [0.68, 1.65], "r²SCAN's_standard_error": 0.21, "methods'_agreement_beyond_0.05_eV": {"on_each_member's_sign": {"agree": 4, "disagree": 0}, "on_each_pair's_order": {"agree": 6, "disagree": 0}}}, "activation_over_the_host's_own_atom_eV": {"count": 4, "mean": {"PBEsol": -0.85}, "r²SCAN's_range": [-1.46], "r²SCAN's_standard_error": 0.43, "methods'_agreement_beyond_0.05_eV": {"on_each_member's_sign": {"agree": 4, "disagree": 0}, "on_each_pair's_order": {"agree": 5, "disagree": 0, "too_close_to_tell": 1}}}}}, "hops": [{"hop": 1, "cell": 1, "between_sites_of": "Ta", "barrier_eV": {"r²SCAN": 0.68, "PBEsol": 0.82, "RPBE": 0.66}, "end_over_start_eV": {"r²SCAN": -0.02, "PBEsol": 0.03, "RPBE": -0.02}, "substitution_energy_eV": {"r²SCAN": 1.81, "PBEsol": 1.94, "RPBE": 1.67}, "binding_to_the_vacancy_eV": {"r²SCAN": 0.24, "PBEsol": 0.25, "RPBE": 0.21}, "activation_over_the_host's_own_atom_eV": {"r²SCAN": -1.46, "PBEsol": -1.6}, "barrier_of_the_host's_own_atom_eV": {"r²SCAN": 1.9, "PBEsol": 2.16, "RPBE": 1.85}, "vacancy's_formation_energy_with_no_guest_eV": {"r²SCAN": 2.58, "PBEsol": 2.84, "RPBE": 2.42}, "log10_of_the_hop's_rate_per_s": {"100 °C": {"r²SCAN": 3.8, "PBEsol": 1.9, "RPBE": 3.9, "spread": 2.0}, "400 °C": {"r²SCAN": 8.1, "PBEsol": 7.0, "RPBE": 8.2, "spread": 1.2}}, "in_r²SCAN": {"with_no_vacancy": {"distance_from_the_site_Å": 0.7, "neighbours": {"B": {"count": 6, "shortest_Å": 2.09, "mean_Å": 2.35}, "Ta": {"count": 7, "shortest_Å": 2.67, "mean_Å": 3.04}}, "charge_e": -0.17, "volume_Å³": 15.7, "moment_μB": 0.0}, "at_the_start": {"neighbours": {"B": {"count": 7, "shortest_Å": 2.19, "mean_Å": 2.37}, "Ta": {"count": 6, "shortest_Å": 2.69, "mean_Å": 3.09}}, "charge_e": -0.01, "volume_Å³": 16.1, "moment_μB": 0.0, "atoms_near": "B 1.21 1.81 -0.21; B 1.13 -1.48 1.30; B -0.26 2.17 0.66; B 1.75 -1.57 -0.30; B -0.55 -1.67 1.61; B -1.45 -2.07 0.22; B -1.90 1.68 0.19; Ta 0.22 0.33 2.66; Ta 2.78 0.27 0.67; Ta -0.64 2.29 -1.74; B 1.14 -2.10 -1.87; B 0.05 0.46 -3.12; B -2.78 -1.48 -0.76; Ta 2.09 1.19 -2.19; Ta -1.08 -2.06 -2.32; B 0.96 -0.97 -3.12; Ta -2.84 0.46 -1.93"}, "at_the_top": {"neighbours": {"B": {"count": 6, "shortest_Å": 2.13, "mean_Å": 2.26}, "Ta": {"count": 4, "shortest_Å": 2.74, "mean_Å": 2.92}}, "charge_e": -0.06, "volume_Å³": 16.5, "moment_μB": 0.0, "atoms_near": "B -1.07 1.84 0.12; B 1.81 1.27 -0.35; B -0.55 -2.19 0.20; B 0.63 2.13 0.55; B 0.37 -1.70 1.53; B -1.74 -1.38 -0.71; Ta 1.14 0.31 2.47; B 2.04 -1.47 1.16; Ta 0.30 2.16 -1.86; Ta -1.97 0.42 -2.07; B -2.69 1.15 0.17; Ta -0.13 -2.09 -2.41; B 2.74 -1.70 -0.35; B -2.29 -2.38 0.56; B 1.02 0.37 -3.26; B -0.35 -1.47 3.09; B -2.27 2.51 -0.89; B 2.07 -2.16 -1.91"}, "moving_most_across_the_top": "the guest", "at_the_end": {"neighbours": {"B": {"count": 9, "shortest_Å": 2.17, "mean_Å": 2.34}, "Ta": {"count": 6, "shortest_Å": 2.97, "mean_Å": 3.18}}, "charge_e": 0.11, "volume_Å³": 15.5, "moment_μB": 0.0}, "jump_Å": 2.71, "neighbours_left_behind": 8, "other_atoms_that_moved_over_1_Å": [], "band": [[0.0, 0.0], [0.5, 0.28], [0.9], [0.12], [1.5, 0.23], [1.9, 0.33], [2.2, 0.25], [2.7, -0.11]], "moved_with_spin": false, "rise_in_the_cell's_pressure_from_start_to_top_GPa": 0.71, "estimated_change_at_a_relaxed_volume_eV": {"barrier": 0.02}}}, {"hop": 2, "cell": 1, "between_sites_of": "Ta", "barrier_eV": {"r²SCAN": 0.85, "PBEsol": 0.87, "RPBE": 0.8}, "end_over_start_eV": {"r²SCAN": -0.19, "PBEsol": -0.16, "RPBE": -0.16}, "substitution_energy_eV": {"PBEsol": 1.76, "RPBE": 1.61}, "binding_to_the_vacancy_eV": {"RPBE": -0.12}, "activation_over_the_host's_own_atom_eV": {"PBEsol": -1.47}, "barrier_of_the_host's_own_atom_eV": {"r²SCAN": 2.4, "PBEsol": 2.49, "RPBE": 2.32}, "vacancy's_formation_energy_with_no_guest_eV": {"r²SCAN": 2.21, "PBEsol": 2.64, "RPBE": 2.1}, "log10_of_the_hop's_rate_per_s": {"100 °C": {"r²SCAN": 1.5, "PBEsol": 1.2, "RPBE": 2.1, "spread": 0.9}, "400 °C": {"r²SCAN": 6.8, "PBEsol": 6.7, "RPBE": 7.2, "spread": 0.5}}, "in_r²SCAN": {"with_no_vacancy": {"distance_from_the_site_Å": 0.3, "neighbours": {"B": {"count": 8, "shortest_Å": 2.19, "mean_Å": 2.3}, "Ta": {"count": 6, "shortest_Å": 2.8, "mean_Å": 3.06}}, "charge_e": 0.07, "volume_Å³": 14.0, "moment_μB": 0.0}, "at_the_start": {"neighbours": {"B": {"count": 8, "shortest_Å": 2.21, "mean_Å": 2.33}, "Ta": {"count": 5, "shortest_Å": 2.76, "mean_Å": 3.1}}, "charge_e": 0.12, "volume_Å³": 14.4, "moment_μB": 0.0, "atoms_near": "B 0.14 2.16 -0.45; B 1.45 -1.55 -0.67; B 1.05 1.77 0.86; B 0.82 1.18 -1.71; B -0.16 -2.24 -0.56; B -2.29 0.22 0.46; B 0.98 0.81 2.17; B 2.13 -0.01 -1.35; Ta -1.77 1.52 -1.47; Ta 0.17 -0.86 -2.65; B 0.30 -0.53 2.79; B -2.16 -0.92 1.76; B 2.54 1.00 1.38; Ta -2.28 -1.62 -1.38; B -0.85 -1.83 2.43; Ta 1.18 -2.50 1.70; B -2.92 1.78 0.66; B 0.67 3.42 0.50; B -1.43 -0.46 3.21"}, "at_the_top": {"neighbours": {"B": {"count": 9, "shortest_Å": 2.09, "mean_Å": 2.32}, "Ta": {"count": 5, "shortest_Å": 2.94, "mean_Å": 3.27}}, "charge_e": 0.23, "volume_Å³": 15.2, "moment_μB": 0.0}, "moving_most_across_the_top": "the guest", "at_the_end": {"neighbours": {"B": {"count": 8, "shortest_Å": 2.19, "mean_Å": 2.33}, "Ta": {"count": 7, "shortest_Å": 2.78, "mean_Å": 3.08}}, "charge_e": 0.04, "volume_Å³": 14.6, "moment_μB": 0.0}, "jump_Å": 3.12, "neighbours_left_behind": 10, "other_atoms_that_moved_over_1_Å": [], "band": [[0.0, 0.0], [0.7, 0.07], [1.2, 0.89], [0.25], [2.1], [2.3, 0.5], [2.7, 0.12], [3.1, 0.02]], "moved_with_spin": false, "rise_in_the_cell's_pressure_from_start_to_top_GPa": 0.23, "estimated_change_at_a_relaxed_volume_eV": {"barrier": 0.01}}}, {"hop": 3, "cell": 2, "between_sites_of": "Ta", "barrier_eV": {"r²SCAN": 1.65, "PBEsol": 1.65, "RPBE": 1.51}, "end_over_start_eV": {"r²SCAN": 0.36, "PBEsol": 0.29, "RPBE": 0.3}, "substitution_energy_eV": {"r²SCAN": 1.17, "PBEsol": 1.21, "RPBE": 1.06}, "binding_to_the_vacancy_eV": {"r²SCAN": 0.31, "PBEsol": 0.23, "RPBE": 0.23}, "activation_over_the_host's_own_atom_eV": {"r²SCAN": -0.85, "PBEsol": -0.85, "RPBE": -0.87}, "barrier_of_the_host's_own_atom_eV": {"r²SCAN": 2.2, "PBEsol": 2.27, "RPBE": 2.14}, "vacancy's_formation_energy_with_no_guest_eV": {"r²SCAN": 2.17, "PBEsol": 2.62, "RPBE": 2.06}, "log10_of_the_hop's_rate_per_s": {"100 °C": {"r²SCAN": -9.4, "PBEsol": -9.4, "RPBE": -7.5, "spread": 1.9}, "400 °C": {"r²SCAN": 0.8, "PBEsol": 0.8, "RPBE": 1.9, "spread": 1.1}}, "in_r²SCAN": {"with_no_vacancy": {"distance_from_the_site_Å": 0.4, "neighbours": {"B": {"count": 8, "shortest_Å": 2.1, "mean_Å": 2.37}, "Ta": {"count": 6, "shortest_Å": 2.76, "mean_Å": 3.0}}, "charge_e": -0.13, "volume_Å³": 14.5, "moment_μB": 0.0}, "at_the_start": {"neighbours": {"B": {"count": 8, "shortest_Å": 2.14, "mean_Å": 2.3}, "Ta": {"count": 5, "shortest_Å": 2.81, "mean_Å": 3.11}}, "charge_e": 0.06, "volume_Å³": 15.2, "moment_μB": 0.0, "atoms_near": "B -0.13 -1.79 1.16; B -0.50 1.27 1.65; B -1.69 -0.10 -1.48; B -1.03 -0.49 1.97; B 1.26 1.49 1.22; B 1.92 0.24 -1.26; B 2.29 0.36 0.46; B 0.96 1.62 -1.87; Ta 0.36 -0.57 -2.73; Ta 1.47 -0.48 2.49; Ta -2.26 -1.85 0.29; B -1.63 2.43 1.05; B -1.60 -1.78 -2.10; B 0.31 3.11 -1.00; Ta -1.27 2.12 -2.38; Ta -3.02 0.75 1.49; B 3.17 -0.97 1.00; B 0.71 1.74 2.92; B -0.27 -2.94 -1.88; B 2.45 -1.11 -2.26; B -3.05 0.97 -1.47; B 0.98 -2.81 1.90"}, "at_the_top": {"neighbours": {"B": {"count": 7, "shortest_Å": 2.02, "mean_Å": 2.45}, "Ta": {"count": 5, "shortest_Å": 2.65, "mean_Å": 3.04}}, "charge_e": 0.05, "volume_Å³": 15.8, "moment_μB": 0.0, "atoms_near": "B -0.92 -0.22 1.79; B -0.84 -1.37 -1.39; B 1.31 1.83 -0.80; B 1.80 0.42 -1.68; Ta -0.22 1.06 -2.42; B -2.16 -0.17 -1.57; B 1.64 1.94 0.91; B 0.31 -1.22 2.43; B 1.86 -0.83 2.00; B -2.22 1.47 -1.04; B 0.14 -2.82 -0.87; Ta -1.24 -2.51 1.09; B 2.55 0.62 1.48; Ta -2.92 -0.26 0.77; B 2.92 -0.91 0.61; Ta 0.74 1.15 2.85; B -1.74 1.11 2.43; B 2.86 -0.89 -1.13; Ta 1.26 -1.60 -2.67; B 0.40 3.21 -1.44"}, "moving_most_across_the_top": "the guest", "at_the_end": {"neighbours": {"B": {"count": 8, "shortest_Å": 2.16, "mean_Å": 2.37}, "Ta": {"count": 6, "shortest_Å": 2.79, "mean_Å": 3.13}}, "charge_e": 0.01, "volume_Å³": 15.2, "moment_μB": 0.0}, "jump_Å": 2.69, "neighbours_left_behind": 9, "other_atoms_that_moved_over_1_Å": [], "band": [[0.0, 0.0], [0.2, 0.29], [0.7, 1.26], [1.45], [1.8, 1.6], [2.3, 0.99], [2.7, 0.66], [2.7, 0.61]], "moved_with_spin": false, "rise_in_the_cell's_pressure_from_start_to_top_GPa": 0.33, "estimated_change_at_a_relaxed_volume_eV": {"barrier": 0.01}}}, {"hop": 4, "cell": 3, "between_sites_of": "Ta", "barrier_eV": {"r²SCAN": 1.06, "PBEsol": 1.09, "RPBE": 0.99}, "end_over_start_eV": {"r²SCAN": -0.7, "PBEsol": -0.74, "RPBE": -0.67}, "substitution_energy_eV": {"PBEsol": 0.59, "RPBE": 0.54}, "binding_to_the_vacancy_eV": {"r²SCAN": -0.41, "RPBE": -0.4}, "activation_over_the_host's_own_atom_eV": {"PBEsol": 0.5, "RPBE": 0.37}, "barrier_of_the_host's_own_atom_eV": {"r²SCAN": 1.09, "PBEsol": 0.97, "RPBE": 1.02}, "vacancy's_formation_energy_with_no_guest_eV": {"r²SCAN": 2.67, "PBEsol": 2.96, "RPBE": 2.54}, "log10_of_the_hop's_rate_per_s": {"100 °C": {"PBEsol": -1.8, "RPBE": -0.4}, "400 °C": {"r²SCAN": 5.2, "PBEsol": 5.0, "RPBE": 5.8, "spread": 0.8}}, "in_r²SCAN": {"with_no_vacancy": {"distance_from_the_site_Å": 0.1, "neighbours": {"B": {"count": 9, "shortest_Å": 2.16, "mean_Å": 2.29}, "Ta": {"count": 6, "shortest_Å": 2.84, "mean_Å": 3.09}}, "charge_e": -0.01, "volume_Å³": 14.0, "moment_μB": 0.0}, "at_the_start": {"neighbours": {"B": {"count": 9, "shortest_Å": 2.16, "mean_Å": 2.28}, "Ta": {"count": 5, "shortest_Å": 3.0, "mean_Å": 3.15}}, "charge_e": 0.1, "volume_Å³": 14.6, "moment_μB": 0.0, "atoms_near": "B -1.20 0.59 1.69; B -0.67 -1.48 -1.50; B 2.10 -0.26 -0.66; B -1.74 0.82 -1.12; B 0.36 1.29 1.81; B -1.47 -1.76 -0.09; B -0.52 1.94 -1.27; B 1.05 -0.93 -1.94; B -1.71 -0.98 1.39; Ta 1.03 -2.77 -0.51; Ta 2.64 0.04 1.71; Ta -0.64 0.45 -3.08; Ta -1.86 2.52 0.63; B 1.40 -2.30 1.74; Ta -0.09 -0.88 3.09; B 3.26 1.13 -0.45; B 1.92 2.26 1.87; B -3.32 1.01 -0.59; B 0.41 2.53 -2.52"}, "at_the_top": {"neighbours": {"B": {"count": 7, "shortest_Å": 2.1, "mean_Å": 2.35}, "Ta": {"count": 4, "shortest_Å": 2.86, "mean_Å": 3.1}}, "charge_e": 0.06, "volume_Å³": 15.5, "moment_μB": 0.0}, "moving_most_across_the_top": "the guest", "at_the_end": {"neighbours": {"B": {"count": 8, "shortest_Å": 2.21, "mean_Å": 2.33}, "Ta": {"count": 6, "shortest_Å": 2.94, "mean_Å": 3.07}}, "charge_e": -0.02, "volume_Å³": 15.2, "moment_μB": 0.0}, "jump_Å": 2.98, "neighbours_left_behind": 11, "other_atoms_that_moved_over_1_Å": [], "band": [[0.0, 0.0], [0.0, -0.02], [0.6], [0.9, 0.08], [1.6, 1.06], [2.2, 0.35], [2.7, -0.53], [3.0, -0.79]], "band's_warnings": ["neb_end_point"], "moved_with_spin": false, "rise_in_the_cell's_pressure_from_start_to_top_GPa": -0.24, "estimated_change_at_a_relaxed_volume_eV": {"barrier": -0.02}}}], "run_times": ["r²SCAN relaxations and elastic bands in our DFT code, for a hop into a vacancy, 8 runs (119 atoms): 23 to 44 s each on one H200.", "searches for lower electronic states, and single points in r²SCAN, PBEsol and RPBE, in our DFT code, 15 runs (119 to 120 atoms): 26 to 97 s each on one H200.", "a search for paths on the learned potential PET-MAD-S 1.6, 4 runs (119 atoms): 956 to 1,207 s each on 4 vCPUs (AMD EPYC).", "r²SCAN relaxations in our DFT code, of a guest on the host's site, 4 runs (120 atoms): 135 to 193 s each on 8 vCPUs (AMD EPYC).", "r²SCAN relaxation of an element's crystal in our DFT code, 2 runs (1 to 2 atoms): 11 to 12 s each on 8 vCPUs (AMD EPYC).", "PBEsol relaxation of an element's crystal in our DFT code, 2 runs (1 to 2 atoms): 8 to 9 s each on 8 vCPUs (AMD EPYC).", "RPBE relaxation of an element's crystal in our DFT code, 2 runs (1 to 2 atoms): 8 to 9 s each on 8 vCPUs (AMD EPYC)."]}